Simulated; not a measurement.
{"formula": "Ti2Fe2Co2InAl", "space_group": "P-4m2", "property": "electric field gradients and quadrupole couplings", "method": {"name": "r²SCAN", "program": "dft", "known_error": "In our tests on 74 crystals, none a known magnet or with a U, 83 quadrupole couplings lay typically 10% from the measured ones, but small ones can be far off, and in four salts with nearly degenerate d orbitals Fe's Mössbauer splittings were mostly 1.6 to 3 times too large."}, "notes": ["The gradients are for atoms at rest. Vzz is the tensor's principal value of largest size. A coupling is the size of eQVzz/h, for the isotope's tabulated quadrupole moment Q (Stone, IAEA, INDC(NDS)-0833, 2021). A site's number counts its element's sites in the structure's order.", "Spin–orbit coupling is left out, which can move the gradients at and beside In. In our tests it moved some heavy elements' by next to nothing, and Bi's in Bi₂Se₃ by over half.", "The gradients are those of the magnetic state, whose order, uneven filling of the orbitals or slight distortion can give a site a gradient or an asymmetry that the structure's symmetry forbids. Where it makes a site's atoms differ, the largest is given. An NQR line leaves out the hyperfine field of that order, which would split it.", "The remaining notes are on the crystal's structure and ground state.", "r²SCAN puts the magnetic metals Cr, Fe and Co too low in energy beside many of their compounds, so one that has been made can seem unstable, most of all where that element is among its competing phases.", "r²SCAN can give a metal moments that are too large, or that the real one lacks, and can choose the wrong order."], "caution": "Some of these results are doubtful; see the notes after them.", "values": {"sites": {"Ti1": {"Vzz_1e21_V_per_m2": -0.21, "asymmetry": 0.0, "isotope": "49Ti", "quadrupole_coupling_size_MHz": 1.28, "highest_NQR_line_MHz": 0.274}, "Ti2": {"Vzz_1e21_V_per_m2": 2.03, "asymmetry": 0.0, "isotope": "49Ti", "quadrupole_coupling_size_MHz": 12.1, "highest_NQR_line_MHz": 2.6}, "Fe": {"Vzz_1e21_V_per_m2": -3.53, "asymmetry": 0.36}, "Co": {"Vzz_1e21_V_per_m2": 0.92, "asymmetry": 0.49, "isotope": "59Co", "quadrupole_coupling_size_MHz": 9.3, "highest_NQR_line_MHz": 1.94}, "In": {"Vzz_1e21_V_per_m2": 1.87, "asymmetry": 0.0, "isotope": "115In", "quadrupole_coupling_size_MHz": 34.9, "highest_NQR_line_MHz": 5.82}, "Al": {"Vzz_1e21_V_per_m2": 0.2, "asymmetry": 0.0, "Vzz_axis": "along c", "isotope": "27Al", "quadrupole_coupling_size_MHz": 0.722, "highest_NQR_line_MHz": 0.216}}}, "structure": {"cell": {"a": 4.275, "c": 5.888}, "sites": [["Ti", "1a", 0, 0, 0], ["Ti", "1c", 0.5, 0.5, 0.5], ["Fe", "2g", 0, 0.5, 0.2616], ["Co", "2g", 0, 0.5, 0.735], ["In", "1b", 0.5, 0.5, 0], ["Al", "1d", 0, 0, 0.5]], "relaxed_in": "r²SCAN", "starting_structure": "a calculated one from the Open Quantum Materials Database"}, "ground_state": {"method": "r²SCAN", "program": "dft", "energy_above_hull_meV_per_atom": 140, "magnetic_order": "antiferromagnetic"}, "notes_on_the_results": {"notes": ["By Löwdin's projections, Al's p orbital along the axis of Vzz holds 0.93 electrons, and the two across it 0.95 each on average. These counts move charge from anions to cations, so they compare only between sites with like neighbours, and to about 0.03 electron. In our tests an imbalance of under 0.2 electron followed the gradient poorly.", "At Ti1, Ti2, Fe, Co and In, a coarser mesh of k-points may change the gradient by up to a quarter, or by 0.04 × 10²¹ V/m² where it is small."]}, "run_times": {"this_property": ["r²SCAN single point with electric field gradients, 2 runs (8 atoms, spin-polarised): 1.9 min (1,694 k-points) and 3.7 min (3,600 k-points) on 16 vCPUs.", "r²SCAN single point (8 atoms, 864 k-points, spin-polarised): 94 s on 16 vCPUs (AMD EPYC).", "Together these used 1.9 vCPU-hours."]}}